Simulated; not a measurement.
{"formula": "NiRu3Sb12", "space_group": "R-3", "property": "electric field gradients and quadrupole couplings", "method": {"name": "r²SCAN+rVV10", "program": "our DFT code", "known_error": "In our tests on 74 crystals, 83 quadrupole couplings of various elements lay typically 10% from the measured ones, and within 25% four times in five, though small ones can be far off."}, "notes": ["The gradients are for atoms at rest. Vzz is the tensor's principal value of largest size. A coupling is the size of eQVzz/h, for the isotope's tabulated quadrupole moment Q (Stone, IAEA, INDC(NDS)-0833, 2021). A site's number counts its element's sites in the structure's order.", "Spin–orbit coupling is left out, which can move the gradients at and beside Sb. In our tests it moved some heavy elements' by next to nothing, and Bi's in Bi₂Se₃ by over half.", "The gradient at Ni is less sure than the known error says. In our repeats of gradients over 0.3 × 10²¹ V/m² that passed our other checks, our DFT code's and VASP's sizes differed by over a quarter at 17 of 48 sites of Ni and 12 of 44 of Ir, against 4% of all others."], "caution": "Some of these results are doubtful; see the notes after them.", "structure": {"cell": {"a": 13.046, "c": 8.026}, "sites": [["Ni", "3a", 0, 0, 0], ["Ru", "9e", 0.5, 0, 0], ["Sb", "18f", 0.0093, 0.1728, 0.8316], ["Sb", "18f", 0.0552, 0.6055, 0.289]], "relaxed_in": "r²SCAN+rVV10", "starting_structure": "a calculated one, made by putting other elements into a structure from the Materials Project or the Crystallography Open Database and relaxing it with the learned potential PET-OMat"}, "values": {"sites": {"Ni": {"Vzz_1e21_V_per_m2": -0.58, "asymmetry": 0.0, "isotope": "61Ni", "quadrupole_coupling_size_MHz": 2.26, "highest_NQR_line_MHz": 1.13}, "Ru": {"Vzz_1e21_V_per_m2": 3.32, "asymmetry": 0.1, "isotope": "101Ru", "quadrupole_coupling_size_MHz": 36.9, "highest_NQR_line_MHz": 11.1}, "Sb1": {"Vzz_1e21_V_per_m2": -15.4, "asymmetry": 0.29, "Vzz_axis": "towards a neighbouring Ru", "isotope": "121Sb", "quadrupole_coupling_size_MHz": 202, "highest_NQR_line_MHz": 59.5}, "Sb2": {"Vzz_1e21_V_per_m2": -23.1, "asymmetry": 0.43, "Vzz_axis": "at 28° to its shortest bond (to Ru)", "isotope": "121Sb", "quadrupole_coupling_size_MHz": 304, "highest_NQR_line_MHz": 88.0}}}, "ground_state": {"method": "r²SCAN+rVV10", "program": "our DFT code", "energy_above_hull_meV_per_atom": 37, "magnetic_order": "none"}, "notes_on_the_results": {"notes": ["By Löwdin's projections, Sb1's p orbital along the axis of Vzz holds 1.16 electrons, and the two across it 1.05 each on average; Sb2's p orbital along the axis of Vzz holds 1.17 electrons, and the two across it 1.01 each on average. These counts move charge from anions to cations, so they compare only between sites with like neighbours, and to about 0.03 electron. In our tests an imbalance of under 0.2 electron followed the gradient poorly.", "At Ni and Ru, a coarser mesh of k-points may change the gradient by up to a quarter, or by 0.04 × 10²¹ V/m² where it is small."]}, "run_times": {"this_property": ["Our DFT code, r²SCAN+rVV10 single point with electric field gradients, 2 runs (16 atoms): 15 s (224 k-points) and 39 s (8×8×8 k-mesh) on 16 vCPUs.", "Our DFT code, r²SCAN+rVV10 single point (16 atoms, 224 k-points): 41 s on 16 vCPUs (Intel Xeon).", "Together these used 25 vCPU-minutes."]}}